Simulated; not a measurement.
{"formula": "KCa4(BO3)3", "space_group": "Ama2", "property": "Raman spectrum", "method": {"name": "harmonic modes at Γ, from force constants, Born charges and Raman tensors by perturbation theory in r²SCAN, with Placzek's formula for a powder's areas at 532 nm and 300 K, off resonance", "program": "The DFT code, with our own scripts for the modes, their symmetries and their areas", "known_error": "In our tests on 40 insulators, half of 110 measured Raman lines were met within 1.4%, and nine in ten within 7%; the line of largest area was the one that is measured strongest in 8 of 10 crystals (whose spectra we took from memory), and no efficiency was set against a measured one."}, "notes": ["Strongest means of largest area. Widths aren't calculated, and a narrow line may stand taller.", "Only a few kinds of bond are examined in naming a mode's motion, so it may also stretch others.", "Stability away from Γ wasn't calculated.", "The remaining notes are on the crystal's structure and ground state.", "The gap in r²SCAN is typically 20 to 30% too narrow, by our tests."], "values": {"lines_allowed_by_symmetry": 99, "strongest_line_cm-1": 937, "strongest_line_percent_of_area": 25, "strongest_line_efficiency_1e-9_per_cm_per_sr": 19, "total_efficiency_1e-9_per_cm_per_sr": 75, "lines": [{"frequency_cm-1": 58, "symmetry": "B1", "area_percent_of_strongest": 1, "kinetic_energy_and_motion": "Ca 54%, O 45%"}, {"frequency_cm-1": 85, "symmetry": "B2", "area_percent_of_strongest": "<1", "kinetic_energy_and_motion": "K 56%, O 26%"}, {"frequency_cm-1": 100, "symmetry": "A1", "area_percent_of_strongest": 23, "kinetic_energy_and_motion": "K 55%, O 27%"}, {"frequency_cm-1": 106, "symmetry": "B1", "area_percent_of_strongest": "<1", "kinetic_energy_and_motion": "Ca 72%, O 24%"}, {"frequency_cm-1": 118, "symmetry": "B2", "area_percent_of_strongest": "<1", "kinetic_energy_and_motion": "Ca 76%, O 18%"}, {"frequency_cm-1": 119, "symmetry": "A2", "area_percent_of_strongest": "<1", "kinetic_energy_and_motion": "Ca 56%, O 37%"}, {"frequency_cm-1": 119, "symmetry": "A1", "area_percent_of_strongest": 4, "kinetic_energy_and_motion": "K 54%, Ca 22%, O 21%"}, {"frequency_cm-1": 127, "symmetry": "B1", "area_percent_of_strongest": "<1", "kinetic_energy_and_motion": "O 43%, K 31%, Ca 25%"}, {"frequency_cm-1": 132, "symmetry": "B2", "area_percent_of_strongest": "<1", "kinetic_energy_and_motion": "K 50%, Ca 29%, O 17%"}, {"frequency_cm-1": 144, "symmetry": "A2", "area_percent_of_strongest": 1, "kinetic_energy_and_motion": "O 72%, K 16%"}, {"frequency_cm-1": 147, "symmetry": "A2", "area_percent_of_strongest": 4, "kinetic_energy_and_motion": "K 67%, Ca 20%"}, {"frequency_cm-1": 148, "symmetry": "B1", "area_percent_of_strongest": 11, "kinetic_energy_and_motion": "K 45%, O 38%"}, {"frequency_cm-1": 149, "symmetry": "B2", "area_percent_of_strongest": 12, "kinetic_energy_and_motion": "Ca 45%, O 38%"}, {"frequency_cm-1": 168, "symmetry": "A2", "area_percent_of_strongest": "<1", "kinetic_energy_and_motion": "O 89%; turns BO₃ groups"}, {"frequency_cm-1": 170, "symmetry": "A1", "area_percent_of_strongest": 8, "kinetic_energy_and_motion": "O 47%, K 37%"}, {"frequency_cm-1": 182, "symmetry": "B2", "area_percent_of_strongest": 2, "kinetic_energy_and_motion": "O 57%, K 18%, Ca 18%"}, {"frequency_cm-1": 184, "symmetry": "A1", "area_percent_of_strongest": 9, "kinetic_energy_and_motion": "Ca 74%, O 21%"}, {"frequency_cm-1": 189, "symmetry": "B1", "area_percent_of_strongest": 4, "kinetic_energy_and_motion": "Ca 65%, O 33%"}, {"frequency_cm-1": 192, "symmetry": "B2", "area_percent_of_strongest": 4, "kinetic_energy_and_motion": "Ca 40%, O 38%, K 17%"}, {"frequency_cm-1": 194, "symmetry": "A1", "area_percent_of_strongest": 6, "kinetic_energy_and_motion": "O 50%, Ca 39%"}, {"frequency_cm-1": 195, "symmetry": "A2", "area_percent_of_strongest": 3, "kinetic_energy_and_motion": "Ca 82%"}, {"frequency_cm-1": 196, "symmetry": "B2", "area_percent_of_strongest": 4, "kinetic_energy_and_motion": "O 67%, Ca 18%"}, {"frequency_cm-1": 200, "symmetry": "B1", "area_percent_of_strongest": 7, "kinetic_energy_and_motion": "O 79%; turns BO₃ groups"}, {"frequency_cm-1": 201, "symmetry": "A2", "area_percent_of_strongest": 5, "kinetic_energy_and_motion": "Ca 62%, O 28%"}, {"frequency_cm-1": 202, "symmetry": "A1", "area_percent_of_strongest": 21, "kinetic_energy_and_motion": "Ca 79%"}, {"frequency_cm-1": 207, "symmetry": "A1", "area_percent_of_strongest": 22, "kinetic_energy_and_motion": "O 67%, Ca 17%"}, {"frequency_cm-1": 213, "symmetry": "B2", "area_percent_of_strongest": 1, "kinetic_energy_and_motion": "O 54%, Ca 42%"}, {"frequency_cm-1": 215, "symmetry": "A2", "area_percent_of_strongest": 8, "kinetic_energy_and_motion": "Ca 86%"}, {"frequency_cm-1": 222, "symmetry": "B2", "area_percent_of_strongest": "<1", "kinetic_energy_and_motion": "O 49%, Ca 35%"}, {"frequency_cm-1": 225, "symmetry": "A1", "area_percent_of_strongest": 5, "kinetic_energy_and_motion": "O 45%, Ca 37%"}, {"frequency_cm-1": 227, "symmetry": "B1", "area_percent_of_strongest": 1, "kinetic_energy_and_motion": "O 51%, Ca 45%"}, {"frequency_cm-1": 237, "symmetry": "B1", "area_percent_of_strongest": 2, "kinetic_energy_and_motion": "O 83%"}, {"frequency_cm-1": 237, "symmetry": "A1", "area_percent_of_strongest": 2, "kinetic_energy_and_motion": "O 56%, Ca 33%"}, {"frequency_cm-1": 239, "symmetry": "A2", "area_percent_of_strongest": 1, "kinetic_energy_and_motion": "O 53%, Ca 40%"}, {"frequency_cm-1": 240, "symmetry": "A1", "area_percent_of_strongest": 2, "kinetic_energy_and_motion": "Ca 74%, O 21%"}, {"frequency_cm-1": 241, "symmetry": "B2", "area_percent_of_strongest": "<1", "kinetic_energy_and_motion": "O 58%, Ca 31%"}, {"frequency_cm-1": 245, "symmetry": "B2", "area_percent_of_strongest": 2, "kinetic_energy_and_motion": "O 53%, Ca 32%"}, {"frequency_cm-1": 252, "symmetry": "B1", "area_percent_of_strongest": "<1", "kinetic_energy_and_motion": "O 80%; shifts BO₃ groups"}, {"frequency_cm-1": 252, "symmetry": "A2", "area_percent_of_strongest": 11, "kinetic_energy_and_motion": "O 62%, Ca 37%; turns BO₃ groups"}, {"frequency_cm-1": 256, "symmetry": "A1", "area_percent_of_strongest": 2, "kinetic_energy_and_motion": "Ca 49%, O 39%"}, {"frequency_cm-1": 258, "symmetry": "B2", "area_percent_of_strongest": 2, "kinetic_energy_and_motion": "O 57%, Ca 34%"}, {"frequency_cm-1": 261, "symmetry": "A2", "area_percent_of_strongest": 5, "kinetic_energy_and_motion": "O 76%, Ca 19%"}, {"frequency_cm-1": 265, "symmetry": "B1", "area_percent_of_strongest": "<1", "kinetic_energy_and_motion": "O 56%, Ca 37%"}, {"frequency_cm-1": 269, "symmetry": "B2", "area_percent_of_strongest": "<1", "kinetic_energy_and_motion": "O 54%, Ca 43%"}, {"frequency_cm-1": 272, "symmetry": "B1", "area_percent_of_strongest": 2, "kinetic_energy_and_motion": "Ca 58%, O 37%"}, {"frequency_cm-1": 274, "symmetry": "A1", "area_percent_of_strongest": 3, "kinetic_energy_and_motion": "O 71%, Ca 18%; shifts BO₃ groups"}, {"frequency_cm-1": 282, "symmetry": "B1", "area_percent_of_strongest": "<1", "kinetic_energy_and_motion": "Ca 61%, O 36%"}, {"frequency_cm-1": 289, "symmetry": "B1", "area_percent_of_strongest": "<1", "kinetic_energy_and_motion": "O 62%, Ca 34%"}, {"frequency_cm-1": 295, "symmetry": "B2", "area_percent_of_strongest": "<1", "kinetic_energy_and_motion": "O 82%; turns BO₃ groups"}, {"frequency_cm-1": 298, "symmetry": "B1", "area_percent_of_strongest": "<1", "kinetic_energy_and_motion": "O 71%, Ca 29%; turns BO₃ groups"}, {"frequency_cm-1": 298, "symmetry": "A2", "area_percent_of_strongest": "<1", "kinetic_energy_and_motion": "O 83%; turns BO₃ groups"}, {"frequency_cm-1": 303, "symmetry": "A1", "area_percent_of_strongest": "<1", "kinetic_energy_and_motion": "O 48%, Ca 46%"}, {"frequency_cm-1": 303, "symmetry": "B2", "area_percent_of_strongest": 2, "kinetic_energy_and_motion": "O 47%, Ca 44%"}, {"frequency_cm-1": 310, "symmetry": "A2", "area_percent_of_strongest": "<1", "kinetic_energy_and_motion": "O 49%, Ca 45%"}, {"frequency_cm-1": 315, "symmetry": "A1", "area_percent_of_strongest": 6, "kinetic_energy_and_motion": "O 82%"}, {"frequency_cm-1": 320, "symmetry": "A2", "area_percent_of_strongest": 2, "kinetic_energy_and_motion": "O 88%; turns BO₃ groups"}, {"frequency_cm-1": 323, "symmetry": "B2", "area_percent_of_strongest": "<1", "kinetic_energy_and_motion": "Ca 58%, O 34%"}, {"frequency_cm-1": 334, "symmetry": "A1", "area_percent_of_strongest": 7, "kinetic_energy_and_motion": "O 59%, Ca 31%; shifts BO₃ groups"}, {"frequency_cm-1": 335, "symmetry": "B1", "area_percent_of_strongest": 6, "kinetic_energy_and_motion": "O 93%; turns BO₃ groups"}, {"frequency_cm-1": 338, "symmetry": "B2", "area_percent_of_strongest": 4, "kinetic_energy_and_motion": "O 67%, Ca 26%"}, {"frequency_cm-1": 350, "symmetry": "B1", "area_percent_of_strongest": "<1", "kinetic_energy_and_motion": "O 65%, Ca 32%"}, {"frequency_cm-1": 351, "symmetry": "B2", "area_percent_of_strongest": "<1", "kinetic_energy_and_motion": "Ca 55%, O 36%"}, {"frequency_cm-1": 367, "symmetry": "A2", "area_percent_of_strongest": "<1", "kinetic_energy_and_motion": "O 71%, Ca 17%"}, {"frequency_cm-1": 572, "symmetry": "A2", "area_percent_of_strongest": 1, "kinetic_energy_and_motion": "O 91%; bends BO₃ groups"}, {"frequency_cm-1": 574, "symmetry": "B1", "area_percent_of_strongest": 3, "kinetic_energy_and_motion": "O 90%; bends BO₃ groups"}, {"frequency_cm-1": 594, "symmetry": "A1", "area_percent_of_strongest": "<1", "kinetic_energy_and_motion": "O 91%; bends BO₃ groups"}, {"frequency_cm-1": 597, "symmetry": "B1", "area_percent_of_strongest": 3, "kinetic_energy_and_motion": "O 92%; bends BO₃ groups"}, {"frequency_cm-1": 598, "symmetry": "B2", "area_percent_of_strongest": "<1", "kinetic_energy_and_motion": "O 91%; bends BO₃ groups"}, {"frequency_cm-1": 607, "symmetry": "A2", "area_percent_of_strongest": "<1", "kinetic_energy_and_motion": "O 93%; bends BO₃ groups"}, {"frequency_cm-1": 616, "symmetry": "B2", "area_percent_of_strongest": 5, "kinetic_energy_and_motion": "O 92%; bends BO₃ groups"}, {"frequency_cm-1": 619, "symmetry": "A1", "area_percent_of_strongest": 8, "kinetic_energy_and_motion": "O 92%; bends BO₃ groups"}, {"frequency_cm-1": 622, "symmetry": "A2", "area_percent_of_strongest": "<1", "kinetic_energy_and_motion": "O 92%; bends BO₃ groups"}, {"frequency_cm-1": 631, "symmetry": "B2", "area_percent_of_strongest": "<1", "kinetic_energy_and_motion": "O 91%; bends BO₃ groups"}, {"frequency_cm-1": 632, "symmetry": "A1", "area_percent_of_strongest": 1, "kinetic_energy_and_motion": "O 92%; bends BO₃ groups"}, {"frequency_cm-1": 635, "symmetry": "B1", "area_percent_of_strongest": 2, "kinetic_energy_and_motion": "O 92%; bends BO₃ groups"}, {"frequency_cm-1": 728, "symmetry": "A1", "area_percent_of_strongest": 6, "kinetic_energy_and_motion": "B 80%, O 19%; bends BO₃ groups"}, {"frequency_cm-1": 728, "symmetry": "B2", "area_percent_of_strongest": 4, "kinetic_energy_and_motion": "B 81%, O 19%; bends BO₃ groups"}, {"frequency_cm-1": 760, "symmetry": "B2", "area_percent_of_strongest": "<1", "kinetic_energy_and_motion": "B 78%, O 22%; bends BO₃ groups"}, {"frequency_cm-1": 760, "symmetry": "A1", "area_percent_of_strongest": 2, "kinetic_energy_and_motion": "B 78%, O 22%; bends BO₃ groups"}, {"frequency_cm-1": 771, "symmetry": "B1", "area_percent_of_strongest": "<1", "kinetic_energy_and_motion": "B 82%, O 17%; bends BO₃ groups"}, {"frequency_cm-1": 779, "symmetry": "B2", "area_percent_of_strongest": "<1", "kinetic_energy_and_motion": "B 80%, O 20%; bends BO₃ groups"}, {"frequency_cm-1": 910, "symmetry": "A1", "area_percent_of_strongest": 5, "kinetic_energy_and_motion": "O 99%; stretches B–O symmetrically"}, {"frequency_cm-1": 913, "symmetry": "B2", "area_percent_of_strongest": "<1", "kinetic_energy_and_motion": "O 99%; stretches B–O symmetrically"}, {"frequency_cm-1": 926, "symmetry": "A1", "area_percent_of_strongest": 13, "kinetic_energy_and_motion": "O 99%; stretches B–O symmetrically"}, {"frequency_cm-1": 932, "symmetry": "B2", "area_percent_of_strongest": "<1", "kinetic_energy_and_motion": "O 99%; stretches B–O symmetrically"}, {"frequency_cm-1": 933, "symmetry": "A2", "area_percent_of_strongest": "<1", "kinetic_energy_and_motion": "O 99%; stretches B–O symmetrically"}, {"frequency_cm-1": 937, "symmetry": "A1", "area_percent_of_strongest": 100, "kinetic_energy_and_motion": "O 100%; stretches B–O symmetrically"}, {"frequency_cm-1": 1170, "symmetry": "B1", "area_percent_of_strongest": "<1", "kinetic_energy_and_motion": "B 75%, O 25%; stretches B–O antisymmetrically"}, {"frequency_cm-1": 1174, "symmetry": "A2", "area_percent_of_strongest": "<1", "kinetic_energy_and_motion": "B 76%, O 24%; stretches B–O antisymmetrically"}, {"frequency_cm-1": 1223, "symmetry": "B1", "area_percent_of_strongest": "<1", "kinetic_energy_and_motion": "B 75%, O 25%; stretches B–O antisymmetrically"}, {"frequency_cm-1": 1246, "symmetry": "B1", "area_percent_of_strongest": "<1", "kinetic_energy_and_motion": "B 74%, O 26%; stretches B–O antisymmetrically"}, {"frequency_cm-1": 1250, "symmetry": "B2", "area_percent_of_strongest": "<1", "kinetic_energy_and_motion": "B 74%, O 26%; stretches B–O antisymmetrically"}, {"frequency_cm-1": 1275, "symmetry": "A1", "area_percent_of_strongest": 2, "kinetic_energy_and_motion": "B 73%, O 26%; stretches B–O antisymmetrically"}, {"frequency_cm-1": 1282, "symmetry": "B2", "area_percent_of_strongest": 2, "kinetic_energy_and_motion": "B 73%, O 27%; stretches B–O antisymmetrically"}, {"frequency_cm-1": 1285, "symmetry": "A2", "area_percent_of_strongest": "<1", "kinetic_energy_and_motion": "B 73%, O 27%; stretches B–O antisymmetrically"}, {"frequency_cm-1": 1286, "symmetry": "A1", "area_percent_of_strongest": 12, "kinetic_energy_and_motion": "B 73%, O 26%; stretches B–O antisymmetrically"}, {"frequency_cm-1": 1294, "symmetry": "A2", "area_percent_of_strongest": "<1", "kinetic_energy_and_motion": "B 71%, O 28%; stretches B–O antisymmetrically"}, {"frequency_cm-1": 1307, "symmetry": "B2", "area_percent_of_strongest": "<1", "kinetic_energy_and_motion": "B 74%, O 26%; stretches B–O antisymmetrically"}, {"frequency_cm-1": 1313, "symmetry": "A1", "area_percent_of_strongest": 1, "kinetic_energy_and_motion": "B 74%, O 26%; stretches B–O antisymmetrically"}], "optical_modes_by_where_symmetry_allows_them": {"Raman": "21A2", "Raman and infrared": "26A1 + 23B1 + 29B2"}, "mean_electronic_permittivity": 2.99}, "structure": {"cell": {"a": 10.602, "b": 11.477, "c": 6.508}, "sites": [["K", "4b", 0.25, 0.0812, 0.0005], ["Ca", "4a", 0, 0, 0.469], ["Ca", "4b", 0.25, 0.3468, 0.2413], ["Ca", "8c", 0.0288, 0.2866, 0.6102], ["B", "4a", 0, 0, 0.8963], ["B", "4b", 0.25, 0.1211, 0.4438], ["B", "4b", 0.25, 0.3267, 0.8184], ["O", "4a", 0, 0, 0.1063], ["O", "4b", 0.25, 0.0342, 0.586], ["O", "4b", 0.25, 0.3523, 0.6134], ["O", "8c", 0.0264, 0.3983, 0.2909], ["O", "8c", 0.1376, 0.1657, 0.3636], ["O", "8c", 0.1379, 0.3087, 0.924]], "relaxed_in": "r²SCAN", "starting_structure": "a measured one from the Crystallography Open Database"}, "ground_state": {"method": "r²SCAN", "program": "dft", "energy_above_hull_meV_per_atom": 0, "magnetic_order": "none"}, "notes_on_the_results": {"notes": ["In the vibration at 937 cm⁻¹, with the largest move of an atom taken as 0.1 Å, the first-order changes of length include +0.03 to +0.10 Å for B–O (1.36 to 1.40 Å long, and changing most at 1.38), −0.10 to 0.00 Å for Ca–O (2.36 to 2.79 Å long, and changing most at 2.36) and −0.02 to +0.05 Å for K–O (2.73 to 3.24 Å long, and changing most at 3.24).", "For the three strongest lines, the sites with at least 15% of the kinetic energy are: O4 (50%) and O1 (24%) in the A1 line at 937 cm⁻¹; K (55%) in the A1 line at 100 cm⁻¹; O4 (22%), O2 (18%) and O3 (16%) in the A1 line at 207 cm⁻¹. An element's sites are numbered in the structure's order.", "Polar modes are given at their transverse frequencies, with only the Raman area that is scattered within about 15 cm⁻¹ of those. Their longitudinal and oblique waves scatter at other frequencies, up to 1376 cm⁻¹, and are left out of the lines, the total and the shares."]}, "run_times": {"this_property": ["r²SCAN DFPT Γ-point phonons, permittivity and Born charges with their ground state (34 atoms, 24 k-points, further k-points of its own for the field's response): 1.7 min on 16 vCPUs (AMD EPYC).", "r²SCAN DFPT Raman tensors and χ⁽²⁾ with their ground state (34 atoms, 18 k-points, further k-points of its own for the field's response): 2.4 min on 16 vCPUs (Intel Xeon).", "Together these used 66 vCPU-minutes."]}}